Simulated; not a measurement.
{"formula": "CuPdSbSe3", "space_group": "P2_12_12_1", "property": "effective masses", "method": {"name": "r²SCAN without spin–orbit coupling or phonons, as the bare bands' conductivity masses, averaged over each edge's carriers at 300 K", "program": "The DFT code and BoltzTraP2 26.3.1"}, "notes": ["A carrier's mass is the harmonic mean over directions.", "The distance to the next band is the least at one k-point, among the states within 0.1 eV of the edge.", "Spin–orbit coupling on its heavy atoms can change the masses markedly.", "Coordinates of k are in the reciprocal axes of the conventional cell.", "The remaining notes are on the crystal's structure and ground state.", "r²SCAN puts Cu's and Ag's filled d levels too high, so such a compound's gap is typically 0.6 to 1.1 eV too narrow, and can close."], "caution": "Some of these results are doubtful; see the notes after them.", "values": {"electron_mass_mₑ": 0.48, "electron_masses_by_direction_mₑ": {"along b": 0.37, "along a": 0.4, "along c": 0.95}, "electron_density_of_states_mass_mₑ": 0.85, "effective_density_of_conduction_states_at_300_K_per_cm3": 2e+19, "conduction_bottom_at": "near k = (0.33, 0, 0)", "distance_to_the_next_conduction_band_eV": 0.41, "hole_mass_mₑ": 0.88, "hole_masses_by_direction_mₑ": {"along a": 0.64, "along c": 0.82, "along b": 1.6}, "hole_density_of_states_mass_mₑ": 2.5, "effective_density_of_valence_states_at_300_K_per_cm3": 9.6e+19, "valence_top_at": "near k = (0.39, 0.16, 0)", "distance_to_the_next_valence_band_eV": 0.0}, "structure": {"cell": {"a": 5.195, "b": 7.931, "c": 13.363}, "sites": [["Cu", "4a", 0.0316, 0.1141, 0.4377], ["Pd", "4a", 0.009, 0.6344, 0.7503], ["Sb", "4a", 0.0531, 0.1247, 0.1314], ["Se", "4a", 0.2192, 0.1339, 0.9138], ["Se", "4a", 0.2316, 0.6303, 0.9155], ["Se", "4a", 0.2504, 0.6183, 0.2039]], "relaxed_in": "r²SCAN", "starting_structure": "a calculated one from the Open Quantum Materials Database"}, "ground_state": {"method": "r²SCAN", "program": "dft", "energy_above_hull_meV_per_atom": 0, "magnetic_order": "none"}, "notes_on_the_results": {"notes": ["The gap of these bands, 0.52 eV, is well under HSE06's with spin–orbit coupling, 1.02, so their edges may be other states than the real ones, or have other shapes."], "on_the_method": {"known_error": "These bands' gap is far from HSE06's, which our tests don't cover, and a light band's mass can then be off by a factor of two or more."}}, "run_times": {"this_property": ["r²SCAN single point with band energies, 6 runs (24 atoms, 40 k-points): from 25 s (bands at 30 k-points) to 3.8 min (bands at 320 k-points) on 16 vCPUs (AMD EPYC), summing to 14 min.", "r²SCAN single point with band energies (24 atoms, 40 k-points, bands at 2 k-points): 37 s on 4 vCPUs (AMD EPYC).", "BoltzTraP2, band interpolation and Boltzmann transport (24 atoms, 9 bands, 655 irreducible k-points): 14 s on 4 vCPUs (AMD EPYC).", "Together these used 3.9 vCPU-hours."]}}